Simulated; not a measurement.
{"fragment": "cyclo[CH2CH2CH2CHCHCH]", "formula": "C6H9", "face": "γ-TiAl(110)", "about": "Part of a network of reactions for the thermal atomic layer deposition of TiAl on itself. The slab was cut from the crystal at rev-vdW-DF2's lattice (a = 2.808, c = 4.064 Å), and is 8.4 Å thick, with its lowest 57% of atoms held and Al outermost. Its indices are those of the usual four-atom cell, whose a is √2 times that one. In rev-vdW-DF2 it had the lowest surface energy, by only 1 to 3%, of 8 endings of 5 low-index faces that aren't polar, each in its smallest cell, at chemical potentials midway between those of the film's equilibria with its two neighbouring solids. In rev-vdW-DF2's tests of this slab with Cl, CO and an adatom, a finer k-mesh than the energies' moved an energy of adsorption by up to 0.02 eV (1.3%), a wider cell (where the site was the same) by 0.02 eV (1.4%), and more held layers by 0.09 eV (6.0%), where the percentages are of those energies' mean size. The film is taken to be this form of the crystal, though it may grow in another, or be amorphous. The clean slab has no moment in rev-vdW-DF2, but r²SCAN+rVV10 has a magnetic state that is 5 meV an atom lower, which isn't used.", "method": "Plane-wave PAW DFT. rev-vdW-DF2 made the structures and vibrations, from starts that learned potentials proposed, and r²SCAN+rVV10, optB88-vdW and RPBE are single points on those structures. optB88-vdW is close kin to rev-vdW-DF2, so their agreement shows little, and RPBE has no dispersion, so it binds large fragments too weakly. A star marks what is adsorbed. Each fragment is alone in its cell on a clean face, where a film that grows is crowded and rough. Energies are electronic, with no zero-point energy unless they say so. The slab is Al48Ti36, with its lowest 48 atoms held, in a cell of 1.37 nm² by 27.5 Å, with a dipole correction. Its k-mesh is 2×2 shifted for structures and 3×3 for energies, which are extrapolated from a Gaussian smearing of 0.2 eV. Each energy had a search for lower electronic states. rev-vdW-DF2's also tested for a magnet, and the other methods have spin only where it found one. Free molecules and solids were relaxed in rev-vdW-DF2 too, in cells and meshes of their own, and each method has one cutoff for them and the slab. Atoms count as bonded within 1.22 times the sum of their covalent radii plus 0.1 Å, and hollows of different stacking aren't told apart. Wavenumbers are with the slab held still, so by the reduced mass the stretch of a bond to one of its atoms is too low, by up to about half where that atom is much the lighter.", "search": "The learned potential PET-MAD relaxed 112 starts, which were made by docking it at random sites. It then tried 96 changes to the lowest. Another learned potential relaxed 144 more starts. DFT relaxed 3 of the proposed structures.", "known_errors": ["Against 9 binding energies of H, O and small molecules on Ru, Rh and Ir, derived from measurements, the mean absolute error was 0.33 eV (29% of the mean size) in rev-vdW-DF2, 0.49 (43%) in r²SCAN+rVV10, 0.33 (29%) in optB88-vdW and 0.29 (25%) in RPBE. In rev-vdW-DF2, all of them were too strong. RPBE's error is mostly that of NH₃ and two alkanes, which it binds too weakly or not at all. In rev-vdW-DF2, 7 differences between them of over 0.2 eV (0.61 on average) were 25% off, and 100% had the right sign. So rev-vdW-DF2 missed our pass mark (0.2 eV and 25%, with differences under 50% off and 85% right in sign). Trends between faces are barely tested. No measured case had a halogen, a precursor or a large ligand, or was on Mo or a compound.", "A random 75 early fragments were searched again, about three times as hard and from another seed. In rev-vdW-DF2 that found a state over 0.1 eV lower (3% of a mean formation energy) in 6 of them, by at most 0.8 eV. The larger ones among them had had about 50 to 65 starts on PET-MAD, where later ones have 112."], "first_starts_that_became_something_else_on_PET-MAD": {"[CH]1[CH]2[CH2][CH2][CH2][CH]12*": 2}, "formation_energy_eV": {"reaction": "6 CH4(g) → cyclo[CH2CH2CH2CHCHCH]* + 7.5 H2(g)", "rev-vdW-DF2": 5.06, "r²SCAN+rVV10": 5.8, "optB88-vdW": 4.98, "RPBE": 6.73, "range": "1.75 eV, 31% of their mean size (0.82 eV without RPBE)", "signs": "agree"}, "in_rev-vdW-DF2": {"bonded": "C to 1 Al (×2)", "bonds_to_the_slab_Å": {"C3–Al(s)": [2.22], "C14–Al(s)": [2.21]}, "own_bonds_Å": {"C1–C3": 1.41, "C3–C5": 1.52, "C5–C8": 1.53, "C8–C11": 1.53, "C1–C14": 1.41, "C11–C14": 1.52}, "bader_charge_e": -0.84, "bader_charges_e": {"C1": -0.08, "C3": -0.42, "C5": 0.05, "C8": 0.03, "C11": 0.05, "C14": -0.42}, "work_function_eV": {"clean": 4.29, "with_it": 4.03}, "largest_move_of_a_slab_atom_Å": 0.21, "wavenumbers_cm-1": "63 70 85 136 158 230 256 275 440 504 517 679 748 795 806 826 882 919 944 995 1031 1050 1089 1113 1124 1206 1237 1299 1310 1311 1343 1389 1419 1422 1436 1480 2875 2893 2899 2932 2934 2961 2999 3001 3032", "poses_and_their_eV_above_it_on_the_structures_mesh": [["C to 1 Al (×2)", 0.0], ["C to 1 Al (×2)", 0.21]], "structure_Å": "C1 0.00 0.00 2.33; H2 1.06 -0.01 2.08; C3 -0.67 -1.24 2.41; H4 -0.03 -2.11 2.56; C5 -2.02 -1.26 3.12; H6 -2.63 -2.12 2.77; H7 -1.84 -1.43 4.19; C8 -2.81 0.03 2.91; H9 -3.70 0.04 3.57; H10 -3.19 0.04 1.87; C11 -1.99 1.31 3.12; H12 -2.58 2.18 2.78; H13 -1.79 1.46 4.20; C14 -0.65 1.25 2.39; H15 0.02 2.11 2.55; Al(s) -0.85 -1.44 0.20; Al(s) -0.85 1.47 0.21"}, "run_times": ["a search for a fragment's poses with the learned potential PET-MAD (99 atoms): 790 s on 16 vCPUs (Intel Xeon).", "relaxations with a learned potential, and not DFT (99 atoms): 24 s on one shared H100.", "rev-vdW-DF2 relaxation of a slab, 4 runs (84 to 99 atoms): 24 to 831 s each on 16 vCPUs (AMD EPYC, Intel Xeon).", "rev-vdW-DF2 single point on a slab, with a search for lower electronic states, 3 runs (84 to 99 atoms): 22 to 564 s each on 16 vCPUs (AMD EPYC).", "r²SCAN+rVV10 single point on a slab, with a search for lower electronic states, 2 runs (84 to 99 atoms): 122 to 169 s each on 16 vCPUs (AMD EPYC).", "optB88-vdW single point on a slab, with a search for lower electronic states, 2 runs (84 to 99 atoms): 37 to 124 s each on 16 vCPUs (AMD EPYC, Intel Xeon).", "RPBE single point on a slab, with a search for lower electronic states, 2 runs (84 to 99 atoms): 27 to 104 s each on 16 vCPUs (AMD EPYC, Intel Xeon).", "rev-vdW-DF2 force constants of an adsorbate by finite differences in the DFT code, 3 runs (99 atoms): 431 to 1,018 s each on 16 vCPUs (AMD EPYC, Intel Xeon)."]}